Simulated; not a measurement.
{"formula": "Ag2V3TeS6", "space_group": "Amm2", "property": "electric field gradients and quadrupole couplings", "method": {"name": "r²SCAN", "program": "dft", "known_error": "In our tests on 74 crystals, none a known magnet or with a U, 83 quadrupole couplings lay typically 10% from the measured ones, but small ones can be far off, and in four salts with nearly degenerate d orbitals Fe's Mössbauer splittings were mostly 1.6 to 3 times too large."}, "notes": ["The gradients are for atoms at rest. Vzz is the tensor's principal value of largest size. A coupling is the size of eQVzz/h, for the isotope's tabulated quadrupole moment Q (Stone, IAEA, INDC(NDS)-0833, 2021). A site's number counts its element's sites in the structure's order.", "Spin–orbit coupling is left out, which can move the gradients at and beside Te. In our tests it moved some heavy elements' by next to nothing, and Bi's in Bi₂Se₃ by over half.", "The gradients are those of the magnetic state, whose order, uneven filling of the orbitals or slight distortion can give a site a gradient or an asymmetry that the structure's symmetry forbids. Where it makes a site's atoms differ, the largest is given. An NQR line leaves out the hyperfine field of that order, which would split it.", "The remaining notes are on the crystal's structure and ground state.", "Without a U, r²SCAN can turn an insulating sulfide or selenide with moments into a metal, as r²SCAN did GaV₄S₈ in our tests, though most such metals had no gap in HSE06 either."], "caution": "Some of these results are doubtful; see the notes after them.", "values": {"sites": {"Ag": {"Vzz_1e21_V_per_m2": -9.83, "asymmetry": 0.31}, "V1": {"Vzz_1e21_V_per_m2": -4.17, "asymmetry": 0.18, "Vzz_axis": "along a", "isotope": "51V", "quadrupole_coupling_size_MHz": 5.25, "highest_NQR_line_MHz": 1.12}, "V2": {"Vzz_1e21_V_per_m2": -4.39, "asymmetry": 0.16, "Vzz_axis": "along a", "isotope": "51V", "quadrupole_coupling_size_MHz": 5.52, "highest_NQR_line_MHz": 1.18}, "Te": {"Vzz_1e21_V_per_m2": 81.3, "asymmetry": 0.02}, "S1": {"Vzz_1e21_V_per_m2": 5.49, "asymmetry": 0.01, "isotope": "33S", "quadrupole_coupling_size_MHz": 9.21, "highest_NQR_line_MHz": 4.61}, "S2": {"Vzz_1e21_V_per_m2": 0.5, "asymmetry": 0.57, "isotope": "33S", "quadrupole_coupling_size_MHz": 0.834, "highest_NQR_line_MHz": 0.439}}}, "structure": {"cell": {"a": 8.027, "b": 9.622, "c": 5.583}, "sites": [["Ag", "4d", 0, 0.1693, 0], ["V", "2b", 0.5, 0, 0.1785], ["V", "4e", 0.5, 0.1698, 0.6939], ["Te", "2a", 0, 0, 0.5242], ["S", "4c", 0.3281, 0, 0.5224], ["S", "8f", 0.3174, 0.1676, 0.0219]], "relaxed_in": "r²SCAN", "starting_structure": "a measured one from the Crystallography Open Database"}, "ground_state": {"method": "r²SCAN", "program": "dft", "energy_above_hull_meV_per_atom": 0, "magnetic_order": "antiferromagnetic"}, "notes_on_the_results": {"notes": ["By Löwdin's projections, V1's d orbitals hold 3.90 electrons, and dxy + dx²−y² − (dxz + dyz)/2 − dz² is −0.07, with z along the axis of Vzz; V2's d orbitals hold 3.91 electrons, and dxy + dx²−y² − (dxz + dyz)/2 − dz² is −0.09, with z along the axis of Vzz. These counts move charge from anions to cations, so they compare only between sites with like neighbours, and to about 0.03 electron. A positive imbalance makes Vzz more positive, but uneven p orbitals, which aren't counted, often outweigh it.", "At Ag, Te, S1 and S2, a coarser mesh of k-points may change the gradient by up to a quarter, or by 0.04 × 10²¹ V/m² where it is small.", "The remaining notes are on the crystal's structure and ground state.", "The crystal's relaxation began in space group P-62m with 12 atoms in the primitive cell, and didn't keep that symmetry.", "DFT often gives a metal weak moments that the real one lacks, so this one's may not be real.", "The ground state's Fermi level lies about 0.3 eV below a gap of about 0.6 eV, with 2 holes between them for every 24 atoms."]}, "run_times": {"this_property": ["r²SCAN single point with electric field gradients, 2 runs (24 atoms, spin-polarised): 5.8 min (210 k-points) and 8.2 min (450 k-points) on 16 vCPUs (Intel Xeon).", "r²SCAN single point (24 atoms, 300 k-points, spin-polarised): 4.4 min on 16 vCPUs (AMD EPYC).", "Together these used 4.9 vCPU-hours."]}}